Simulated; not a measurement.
{"formula": "Ca2PtIn6", "space_group": "P-3m1", "property": "Bader charges", "method": {"name": "r²SCAN, with Bader's analysis of the density", "program": "our DFT code", "known_error": "In our tests on over 100 crystals, our DFT code's and VASP's mean charges of an element differed by 0.01 e in the median, and by about 0.3 e at most, in perchlorates, where our DFT code's match a calculation with all the electrons."}, "notes": ["A Bader charge is not an oxidation state: in a salt it's usually smaller, and in an alloy it also counts how the atoms share the space.", "Our own script averages the atoms' charges, and gives any maximum of the density on a bond between two like atoms of a non-metal or metalloid to those atoms.", "Electrons between the atoms, as in an electride, count as an atom's unless the density has a maximum there.", "The values leave out spin–orbit coupling."], "structure": {"cell": {"a": 6.339, "c": 6.413}, "sites": [["Ca", "2d", "1/3", "2/3", 0.1361], ["Pt", "1a", 0, 0, 0], ["In", "6i", 0.172, 0.828, 0.6874]], "relaxed_in": "r²SCAN", "starting_structure": "a calculated one from the Alexandria database"}, "values": {"mean_charges_e": {"Ca": 1.37, "Pt": -1.35, "In": -0.23}, "mean_basin_volumes_Å3": {"Ca": 15.7, "Pt": 28.1, "In": 27.3}}, "ground_state": {"method": "r²SCAN", "program": "our DFT code", "energy_above_hull_meV_per_atom": 104, "magnetic_order": "none"}, "run_times": {"this_property": ["Our DFT code, r²SCAN single point with Bader charges (9 atoms, 486 k-points): 27 s on 4 vCPUs (AMD EPYC)."]}}